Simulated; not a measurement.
{"formula": "Sr4Se3S", "space_group": "P4/mmm", "property": "point defect", "of": {"defect": "interstitial H"}, "method": {"name": "HSE06 supercell at one k-point, with the atoms held where r²SCAN+rVV10 left them after a search in PBEsol, and corrected for its size", "program": "VASP 6.6.1, with our DFT code for the band gap and the permittivities, and pydefect 0.10.1 for the correction", "known_error": "Hydrogen's levels were 0.09 eV from measured ones on average in eight semiconductors, though in wide gaps it came out deep where a shallow state is also seen."}, "notes": ["Charges from +1 to −1 were calculated, in a supercell of 48 atoms whose images lie 9.8 Å apart. There, at one mean-value k-point, away from Γ, VASP relaxed eleven defect structures with PBEsol, and then, with r²SCAN+rVV10, the best at each charge that the defect held. A relaxation stops, often at its first step in the second functional, once it is predicted to gain under 4 meV more in the first or 8 meV in the second, and that gain is counted. One that runs out of steps may have up to 50 meV left. The size correction (after Kumagai and Oba) uses a static permittivity of 10.3 to 10.5 by axis.", "Only its likeliest places were calculated, so a lower one may have been missed. Only the nearest neighbours are listed, so longer bonds may be left out.", "The remaining notes are on the crystal's structure and ground state.", "The gap in r²SCAN+rVV10 is typically 20 to 30% too narrow, by our tests."], "caution": "Some of these results are doubtful; see the notes after them.", "values": {"host_band_gap_eV": 3.1, "stable_charges": [1, -1], "transition_levels": [{"charges": "+1/-1", "above_valence_band_eV": 1.94, "below_conduction_band_eV": 1.16}]}, "structure": {"cell": {"a": 4.377, "c": 12.371}, "sites": [["Sr", "1a", 0, 0, 0], ["Sr", "1b", 0, 0, 0.5], ["Sr", "2h", 0.5, 0.5, 0.2549], ["Se", "1c", 0.5, 0.5, 0], ["Se", "2g", 0, 0, 0.2516], ["S", "1d", 0.5, 0.5, 0.5]], "relaxed_in": "r²SCAN+rVV10", "starting_structure": "a calculated one from the Open Quantum Materials Database"}, "ground_state": {"method": "r²SCAN+rVV10", "program": "our DFT code", "energy_above_hull_meV_per_atom": 8, "magnetic_order": "none"}, "notes_on_the_results": {"notes": ["VASP then ran HSE06 on four of the defect's structures and on the perfect cell, with the atoms held. Those are the states that were stable in r²SCAN or might become so, and the hybrid hasn't tested any other charge. The valence-band top is the perfect cell's highest level, moved by r²SCAN's step from its k-point to the true top, and the gap of 3.1 eV is HSE06's by our DFT code.", "As the Fermi level rises through the gap, the defect's charge goes from +1 to −1. (+1/−1) lies 1.94 eV above the valence-band top and 1.16 eV below the conduction-band bottom. It takes more than one electron at once (negative U), and there the charge 0 lies 0.69 eV higher.", "Counting from the valence-band top, the study from r²SCAN+rVV10's energies, in the same gap, has (+1/−1) at 1.83 eV.", "At a charge of +1, it has 1 S at 1.36 Å. At a charge of −1, it has 4 Sr at 2.45 Å, 2 S at 2.88 Å and 2 Se at 2.90 Å.", "HSE06 often makes so wide a gap too narrow, by a few tenths of an eV or, in the widest, by over 2 eV, so levels may lie further from one edge or both than is given, and one just inside the true gap may be missed.", "Another form of this crystal is 4 meV per atom lower, so this one may be unstable to a distortion that this supercell can't hold."]}, "run_times": {"this_property": ["Our DFT code, r²SCAN single point, 2 runs (8 atoms): 12 s (36 k-points) and 19 s (144 k-points) on 4 vCPUs (Intel Xeon).", "Our DFT code, r²SCAN single point with band energies, 3 runs (8 atoms): from 10 s (36 k-points, bands at 8 k-points) to 16 s (36 k-points, bands at 40 k-points) on 4 vCPUs (Intel Xeon), summing to 39 s.", "Our DFT code, HSE06 single point (8 atoms, 36 k-points): 24 s on 16 vCPUs (Intel Xeon).", "Our DFT code, r²SCAN DFPT Γ-point phonons, permittivity and Born charges with their ground state (8 atoms, 72 k-points, further k-points of its own for the field's response): 55 s on 16 vCPUs (Intel Xeon).", "pydefect, finite-size charge corrections, 17 runs: 2 to 4 s each on 4 vCPUs, summing to 38 s.", "Its runs, timed or not, include those on the perfect crystal, and the semilocal search for the defect's structures."]}}